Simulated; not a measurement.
{"formula": "Zr4CNS2", "space_group": "P-3m1", "property": "Bader charges", "method": {"name": "r²SCAN, with Bader's analysis of the density", "program": "our DFT code", "known_error": "In our tests on over 100 crystals, our DFT code's and VASP's mean charges of an element differed by 0.01 e in the median, and by about 0.3 e at most, in perchlorates, where our DFT code's match a calculation with all the electrons."}, "notes": ["Sites are numbered by element in the order of the structure's list, and are given only where an element's atoms differ by 0.05 e or more.", "A Bader charge is not an oxidation state: in a salt it's usually smaller, and in an alloy it also counts how the atoms share the space.", "Our own script averages the atoms' charges, and gives any maximum of the density on a bond between two like atoms of a non-metal or metalloid to those atoms.", "Electrons between the atoms, as in an electride, count as an atom's unless the density has a maximum there."], "values": {"mean_charges_e": {"Zr": 1.76, "C": -2.21, "N": -1.99, "S": -1.42}, "charges_of_unlike_sites_e": {"Zr1": 1.79, "Zr2": 1.74}, "mean_basin_volumes_Å3": {"Zr": 12.8, "C": 15.0, "N": 12.9, "S": 21.4}}, "structure": {"cell": {"a": 3.42, "c": 12.049}, "sites": [["Zr", "2d", "1/3", "2/3", 0.1013], ["Zr", "2d", "1/3", "2/3", 0.4037], ["C", "1a", 0, 0, 0], ["N", "1b", 0, 0, 0.5], ["S", "2d", "1/3", "2/3", 0.7456]], "relaxed_in": "r²SCAN", "starting_structure": "a calculated one from the Open Quantum Materials Database"}, "ground_state": {"method": "r²SCAN", "program": "our DFT code", "energy_above_hull_meV_per_atom": 42, "magnetic_order": "none"}, "run_times": {"this_property": ["Our DFT code, r²SCAN single point with Bader charges (8 atoms, 900 k-points): 20 s on 4 vCPUs (AMD EPYC)."]}}